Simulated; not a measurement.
{"formula": "Th3N4", "space_group": "R-3m", "property": "relaxed structure and ground state", "method": {"name": "LAK", "program": "VASP 6.6.1", "in_general": "The crystal is relaxed with density functional theory in VASP, a plane-wave PAW code, using LAK, a meta-GGA functional, with spin. DFT starts from a learned potential's guess (PET-MAD or PET-OMat) where that lies near the starting structure, and from the starting structure too where the guess goes far. A few collinear magnetic orders are tried wherever a moment survives, and the relaxation keeps the starting symmetry unless such an order lowers it. All this is at 0 K, for perfectly ordered crystals, without zero-point energy, spin–orbit coupling, a Hubbard U or long-range dispersion forces. VASP gives the energies, forces and stresses, and our own optimiser moves the atoms and the cell, with the stress corrected for the finite cutoff."}, "notes": ["Thorium has no stable isotope, so this crystal is radioactive."], "values": {"volume_Å3_per_atom": 17.51, "density_g_per_cm3": 10.19, "formation_energy_eV_per_atom": -1.827, "band_gap_eV": 2.03, "least_direct_gap_eV": 2.43, "magnetic_order": "none"}, "structure": {"cell": {"a": 3.891, "c": 28.036}, "sites": [["Th", "3a", 0, 0, 0], ["Th", "6c", 0, 0, 0.2215], ["N", "6c", 0, 0, 0.1325], ["N", "6c", 0, 0, 0.377]], "relaxed_in": "LAK", "starting_structure": "a measured one from the Crystallography Open Database", "before_relaxation": {"space_group": "R-3m", "cell": {"a": 3.875, "c": 27.39}, "sites": [["Th", "3a", 0, 0, 0], ["Th", "6c", 0, 0, 0.2221], ["N", "6c", 0, 0, 0.132], ["N", "6c", 0, 0, 0.3766]]}}, "measured": ["Measured at an unlisted temperature: a = 3.875 Å and c = 27.390 Å (Bowman and Arnold, Acta Crystallographica B 27, 243, 1971; COD 2107066). The relaxed volume is 3.2% larger. In the measured cell, the relaxed fractional coordinates put every atom within 0.02 Å of its measured place."], "notes_on_the_results": {"notes": ["Relaxed Th₃N₄: space group R-3m, 7 atoms in the primitive cell, 17.51 Å³ per atom, 10.19 g/cm³", "Neighbours: Th1 has 6 N at 2.56 Å and 12 Th (6 at 3.86 and 6 at 3.89 Å) [ThN₆ octahedron, angles 81 to 99°]. Th2 has 7 N (3 at 2.32, 1 at 2.50 and 3 at 2.95 Å) and 12 Th (3 at 3.81, 3 at 3.86 and 6 at 3.89 Å). N1 has 4 Th (3 at 2.32 and 1 at 2.50 Å). N2 has 6 Th (3 at 2.56 and 3 at 2.95 Å).", "Formation energy: −1.827 eV per atom, from fcc Th (space group Fm-3m) and N₂ molecules.", "Magnetism: no moments survive from a start with parallel spins.", "Band gap (LAK): 2.03 eV, indirect, from a point near k = (0.31, 0.35, 0.81) to the zone-boundary point k = (0, 0.5, 1). The least direct gap is 2.43 eV, at a point near k = (0.29, 0.35, 1). Here k is in the reciprocal axes of the conventional cell."]}, "run_times": {"this_calculation": ["VASP, LAK single point, 2 runs (7 atoms): 85 s (200 k-points) and 2.1 min (49 k-points, spin-polarised, light settings) on 4 vCPUs (AMD EPYC).", "The learned potential PET-OMat, finite-difference Hessian to precondition DFT's relaxation (7 atoms): 6 s on 4 vCPUs (Intel Xeon).", "VASP, LAK relaxation (7 atoms, 49 k-points, 4 steps): 4.3 min on 4 vCPUs (AMD EPYC).", "VASP, LAK single point with band energies (7 atoms, 100 k-points, bands at 112 k-points): 4.5 min on 4 vCPUs (AMD EPYC).", "Together these used 50 vCPU-minutes."]}}